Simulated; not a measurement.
{"formula": "AcBi3S6", "space_group": "P2_1/m", "property": "point defect", "of": {"defect": "Pb on Bi's site", "site": ["Bi", "2e", 0.0551, 0.25, 0.1645]}, "method": {"name": "HSE06 supercell at one k-point, with the atoms held where r²SCAN+rVV10 left them after a search in PBEsol, and corrected for its size", "program": "VASP 6.6.1, with our DFT code for the band gap and the permittivities, and pydefect 0.10.1 for the correction", "known_error": "Only two deep acceptors' levels were checked, which were 0.06 and 0.13 eV deeper than measured."}, "notes": ["Spin–orbit coupling is left out, and could move a level in the 6p shell of Pb by half an eV or more, though hardly one in its 6s shell.", "Only the nearest neighbours are listed, so longer bonds may be left out.", "The remaining notes are on the crystal's structure and ground state.", "Without spin–orbit coupling, the gap in r²SCAN+rVV10 of a compound of Pb, Bi or Po can be far wider than the real one, as it is in PbTe and Bi₂Te₃.", "With spin–orbit coupling a gap in r²SCAN+rVV10 is usually too narrow, so it needn't be nearer the real one than the gap without."], "caution": "Some of these results are doubtful; see the notes after them.", "values": {"host_band_gap_eV": 2.04, "stable_charges": null, "transition_levels": [{"charges": "+1/-1", "above_valence_band_eV": null, "below_conduction_band_eV": null}]}, "structure": {"cell": {"a": 11.604, "b": 4.088, "c": 11.766, "beta": 107.63}, "sites": [["Bi", "2e", 0.0551, 0.25, 0.1645], ["Bi", "2e", 0.3445, 0.25, 0.9042], ["Bi", "2e", 0.814, 0.25, 0.5206], ["Ac", "2e", 0.4545, 0.25, 0.3059], ["S", "2e", 0.0256, 0.25, 0.3835], ["S", "2e", 0.0996, 0.25, 0.9259], ["S", "2e", 0.3816, 0.25, 0.5353], ["S", "2e", 0.5745, 0.25, 0.8969], ["S", "2e", 0.6994, 0.25, 0.2486], ["S", "2e", 0.7572, 0.25, 0.7247]], "relaxed_in": "r²SCAN+rVV10", "starting_structure": "a calculated one from the Open Quantum Materials Database"}, "ground_state": {"method": "r²SCAN+rVV10", "program": "our DFT code", "energy_above_hull_meV_per_atom": 0, "magnetic_order": "none"}, "notes_on_the_results": {"notes": ["Charges from +1 to −1 were calculated, in a supercell of 60 atoms whose images lie 11.6 Å apart. There, at one mean-value k-point, away from Γ, VASP relaxed eleven defect structures with PBEsol, and then, with r²SCAN+rVV10, the best at each charge that the defect held. A relaxation stops, often at its first step in the second functional, once it is predicted to gain under 4 meV more in the first or 8 meV in the second, and that gain is counted. One that runs out of steps may have up to 50 meV left. The size correction (after Kumagai and Oba) uses a static permittivity of 22 to 51 by axis. Of three sites it is on the one that is lowest at a charge of −1, by 0.03 and 0.13 eV in PBEsol. Its other charges were started only there, and on another site its levels may differ.", "VASP then ran HSE06 on two of the defect's structures and on the perfect cell, with the atoms held. Those are the states that were stable in r²SCAN or might become so, and the hybrid hasn't tested any other charge. The valence-band top is the perfect cell's highest level, moved by r²SCAN's step from its k-point to the true top, and the gap of 2.0 eV is HSE06's by our DFT code. These values leave out spin–orbit coupling, which narrows the ground state's gap by 0.62 eV.", "As the Fermi level rises through the gap, the defect's charge seems to go from +1 to −1. (+1/−1) isn't settled: at a charge of 0, the search for a trapped hole found only one that has at most a quarter of its orbital on any one atom, and whose depth this method can't give. Such a carrier can still be a small polaron that one atom shares with its neighbours. By r²SCAN or r²SCAN+rVV10, with the self-interaction taken out, most that we examined had over two thirds of their orbital on seven atoms. Whatever that state's energy, the charges +1 and −1 cross 0.27 eV above the valence-band top and 1.77 eV below the conduction-band bottom, so the acceptor level is at least that deep. The charge of +1 may not be stable at all, since the state at a charge of 0 may lie lower.", "Counting from the valence-band top, the study from r²SCAN+rVV10's energies, in the same gap, has (+1/−1) unsettled at 0.37 eV. Not all of that study's levels are settled.", "At a charge of −1, it has 6 S at 2.85 to 3.07 Å, where Bi had 6 S at 2.70 to 3.00 Å. At a charge of +1, it has 6 S at 2.66 to 2.92 Å, where Bi had 6 S at 2.70 to 3.00 Å."]}, "run_times": {"this_property": ["Our DFT code, r²SCAN single point, 2 runs (20 atoms): 63 s (18 k-points) and 72 s (84 k-points) on 4 vCPUs (Intel Xeon).", "Our DFT code, r²SCAN single point with band energies, 3 runs (20 atoms, 18 k-points): from 47 s (bands at 35 k-points) to 75 s (bands at 67 k-points) on 4 vCPUs (Intel Xeon), summing to 3.2 min.", "Our DFT code, r²SCAN single point with band energies (20 atoms, 48 k-points, bands at 4 k-points): 26 s on 16 vCPUs (Intel Xeon).", "Our DFT code, HSE06 single point with band energies (20 atoms, 15 k-points, bands at 3 k-points): 1.9 min on 32 vCPUs (Intel Xeon).", "Our DFT code, r²SCAN DFPT Γ-point phonons, permittivity and Born charges with their ground state (20 atoms, 36 k-points, 144-point k-mesh for the field's response in a reduced basis): 36 min on 16 vCPUs (Intel Xeon).", "Our DFT code, r²SCAN DFPT permittivity and Born charges with their ground state (20 atoms, 120 k-points, 384-point k-mesh for the field's response in a reduced basis): 20 min on 16 vCPUs (Intel Xeon).", "pydefect, finite-size charge corrections, 19 runs: 1 to 3 s each on 4 vCPUs (AMD EPYC), summing to 47 s.", "Its runs, timed or not, include those on the perfect crystal, and the semilocal search for the defect's structures."]}}